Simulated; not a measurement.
{"formula": "Y2ZnSe4", "space_group": "Fd-3m", "property": "vacancy", "of": {"defect": "Y vacancy", "charge": 0}, "method": {"name": "r²SCAN+rVV10 supercell, relaxed in a fixed cell", "program": "dft", "known_error": "In 25 pure metals the vacancy's energy was 0.3 eV from the measured one on average and up to 1.1 eV off, and five vacancies other than O's in compounds with a gap were 0.2 to 1.1 eV too low; no alloy or metallic compound was checked, and of magnetic compounds only two oxides, whose O vacancies were 0.3 and 0.9 eV too high."}, "notes": ["It is in a supercell of 70 atoms that repeats every 11.4 Å.", "In the compound the chemical potential of Y is at most its element's, and wherever it is lower, the vacancy costs less by as much.", "Only the neutral defect was calculated, though in a crystal with a gap a charged one may cost less.", "The remaining notes are on the crystal's structure and ground state.", "A real form can lie above another if it is made at high pressure or temperature. DFT can also misrank two forms, as r²SCAN puts rutile above anatase, and hcp Co above bcc."], "caution": "The crystal's structure or ground state is in some doubt; see the notes after the results.", "values": {"formation_energy_with_its_atom_put_in_its_element_eV": 8.52, "the_same_with_no_atom_moved_eV": 9.1, "element_as": "hcp Y (space group P6_3/mmc, ferromagnetic in r²SCAN+rVV10, unlike the real metal; the moments lower that metal by about 40 meV per Y atom)", "change_of_net_moment_muB": 1.0}, "structure": {"origin_choice": 2, "cell": {"a": 11.412}, "sites": [["Y", "16c", 0, 0, 0], ["Zn", "8b", 0.375, 0.375, 0.375], ["Se", "32e", 0.2492, 0.2492, 0.2492]], "relaxed_in": "r²SCAN+rVV10", "starting_structure": "a calculated one from the Materials Project"}, "ground_state": {"method": "r²SCAN+rVV10", "program": "dft", "energy_above_hull_meV_per_atom": 47, "magnetic_order": "none"}, "notes_on_the_results": {"notes": ["Relaxing moves the nearest atoms: 6 Se by between 1.70 Å inwards and 0.27 Å outwards. That counts only the distance from the site, and the whole move is up to 2.26 Å. The distances that shorten by 0.4 Å or more, to under 3.6 Å, are 1 Se–Se from 4.01 to 2.39 Å, 1 Se–Y from 4.93 to 3.58 Å, 1 Se–Se from 4.03 to 2.96 Å, 1 Se–Se from 4.01 to 3.36 Å and 1 Se–Se from 4.03 to 3.56 Å. One further Zn atom moves by 0.9 Å.", "The crystal's gap in r²SCAN+rVV10 is 0.62 eV, and the vacancy leaves 1.0 electrons in it, about 0.4 eV above the valence band.", "A learned potential (PET-OMat) gave DFT its first guess. It also pushed the atoms around this vacancy to look for other minima, and the lowest that it reached in that way led DFT to a higher form. Three further starting structures for DFT had a new bond between two of the vacancy's anions, or one anion moved into the empty site. One of the first kind gave the lowest form. Also relaxed: the same site from a pushed guess, 0.23 eV higher (its largest move is Se's 0.87 Å and its shortest new contact is Se–Se at 2.43 Å); the same site from its first guess, 0.27 eV higher (its largest move is Y's 0.21 Å).", "The remaining notes are on the crystal's structure and ground state.", "Another structure of this formula, one built by analogy with a form of Y₂ZnS₄, in space group Pnma, lies 24 meV per atom below the crystal.", "At its size, the gap in r²SCAN+rVV10 is typically 20 to 40% too narrow, by our tests, and can be under half the real one."]}, "run_times": {"this_property": ["The learned potential PET-OMat, relaxations of a supercell with a vacancy (69 atoms, 1 defect position): 36 s on 16 vCPUs (AMD EPYC).", "r²SCAN+rVV10 relaxation in a fixed cell, 11 runs (2×2×2 k-mesh): from 60 s (69 atoms, 4 steps) to 3.4 min (69 atoms, 14 steps) on 16 vCPUs (AMD EPYC), summing to 26 min.", "r²SCAN+rVV10 single point, 15 runs (69 atoms, spin-polarised): from 76 s (2×2×2 k-mesh) to 3.3 min (24 k-points) on 16 vCPUs (AMD EPYC), summing to 25 min.", "r²SCAN+rVV10 single point, 2 runs (14 atoms): 12 s (40 k-points) and 20 s (120 k-points) on 4 vCPUs (AMD EPYC).", "Together these used 14 vCPU-hours.", "Its runs, timed or not, include those on the perfect crystal, but not any shared ones behind its element's energy."]}}